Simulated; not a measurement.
{"formula": "SrCe2O4", "space_group": "Pnma", "property": "Bader charges", "method": {"name": "r²SCAN+U (U = 1 eV on Ce), with Bader's analysis of the density", "program": "our DFT code", "known_error": "In our tests on over 100 crystals, our DFT code's and VASP's mean charges of an element differed by 0.01 e in the median, and by about 0.3 e at most, in perchlorates, where our DFT code's match a calculation with all the electrons."}, "notes": ["Sites are numbered by element in the order of the structure's list, and are given only where an element's atoms differ by 0.05 e or more.", "A Bader charge is not an oxidation state: in a salt it's usually smaller, and in an alloy it also counts how the atoms share the space.", "Our own script averages the atoms' charges, and gives any maximum of the density on a bond between two like atoms of a non-metal or metalloid to those atoms.", "The remaining notes are on the crystal's structure and ground state.", "In our tests on UO₂, CeO₂ and CeF₃, the gap in r²SCAN+U was about 1 to 3 eV too narrow (against the measured gaps in Chen and Kaltsoyannis, J. Phys. Chem. C 126, 11426, 2022; Lukens et al., Chemical Science, 2023; and Itoh et al., Journal of Luminescence, 2009).", "r²SCAN+U can choose the wrong magnetic order, or give one to a crystal that really has none."], "caution": "The crystal's structure or ground state is in some doubt; see the notes after the results.", "structure": {"cell": {"a": 10.275, "b": 3.599, "c": 12.342}, "sites": [["Sr", "4c", 0.2473, 0.25, 0.1462], ["Ce", "4c", 0.4089, 0.25, 0.3891], ["Ce", "4c", 0.4299, 0.25, 0.8844], ["O", "4c", -0.0048, 0.25, 0.2867], ["O", "4c", 0.1398, 0.25, 0.5137], ["O", "4c", 0.2217, 0.25, 0.8088], ["O", "4c", 0.4324, 0.25, 0.5832]], "relaxed_in": "r²SCAN+U (U = 1 eV on Ce)", "starting_structure": "a calculated one from the Materials Project"}, "values": {"mean_charges_e": {"Sr": 1.58, "Ce": 2.04, "O": -1.42}, "charges_of_unlike_sites_e": {"O1": -1.38, "O2": -1.44, "O3": -1.42, "O4": -1.42}, "mean_basin_volumes_Å3": {"Sr": 17.2, "Ce": 17.9, "O": 15.3}}, "ground_state": {"method": "r²SCAN+U", "program": "our DFT code", "energy_above_hull_meV_per_atom": 21, "magnetic_order": "ferromagnetic", "kind_of_order_is_decided_in_this_method": false}, "notes_on_the_results": {"notes": ["The remaining notes are on the crystal's structure and ground state.", "The magnetic order is undecided, since the lowest states are too close to rank with confidence.", "The gap depends on the order: in r²SCAN+U and on the same k-points, another state, with opposed spins and no net moment, has a gap that is 0.13 eV wider."]}, "run_times": {"this_property": ["Our DFT code, r²SCAN+U single point with Bader charges (28 atoms, 96 k-points, spin-polarised): 2.5 min on 16 vCPUs (Intel Xeon)."]}}